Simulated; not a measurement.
{"formula": "NdBi2O4Br", "space_group": "P4/mmm", "property": "point defect", "of": {"defect": "O on Br's site"}, "method": {"name": "r²SCAN supercell at one k-point, searched from several starting structures in PBEsol, relaxed in VASP, given its energies by single points in our DFT code, corrected for its size, and set against HSE06's band edges", "program": "VASP 6.6.1 for the supercells' structures, with our DFT code for their energies, our DFT code for the band edges and the permittivity, and pydefect 0.10.1 for the correction", "known_error": "This sort of defect wasn't checked systematically, but donors' levels deeper than 0.1 eV were 0.4 eV from measured ones on average, and anion vacancies' 0.6 eV; formation energies were 0.5 eV off for Schottky and Frenkel pairs, nearly all in halides, and a like calculation of neutral oxygen vacancies was 0.8 eV off. All those tests but the oxygen vacancies' had VASP's energies for the supercells, and not our DFT code's. The cells weren't relaxed again in our DFT code, which would usually change the energies only slightly."}, "notes": ["Charges from +3 to −1 were calculated, in a supercell of 64 atoms whose images lie 11.2 Å apart. There, at one mean-value k-point, away from Γ, VASP relaxed 17 defect structures with PBEsol, and then, with r²SCAN, the best at each charge that the defect held. A relaxation stops, often at its first step in the second functional, once it is predicted to gain under 4 meV more in the first or 8 meV in the second, and that gain is counted. One that runs out of steps may have up to 50 meV left. The size correction (after Kumagai and Oba) uses a static permittivity of 15 to 35 by axis.", "The competing phases have Nd only as trivalent, so a real phase with another valence could raise the defect's least cost.", "Br₂ and O₂ are taken as no richer than at 1000 K and 1 bar, and all else is at 0 K.", "The remaining notes are on the crystal's structure and ground state.", "Nd is calculated as trivalent, with its 4f electrons held in the core, so their moment and levels are left out. Its PAW file is pslibrary's, regenerated with an added f projector that was set by agreement with VASP.", "The gap in r²SCAN is typically 20 to 30% too narrow, by our tests.", "With spin–orbit coupling a gap in r²SCAN is usually too narrow, so it needn't be nearer the real one than the gap without.", "The ground state's values with spin–orbit coupling are our DFT code's without it, plus the changes that VASP finds in r²SCAN, since our DFT code can't add it with our PAW files that hold 4f electrons in the core."], "caution": "Some of these results are doubtful; see the notes after them.", "values": {"host_band_gap_eV": 2.14, "stable_charges": null, "transition_levels": [{"charges": "+1/-1", "above_valence_band_eV": null, "below_conduction_band_eV": null}], "formation_energy_with_fermi_level_at_valence_band_top_eV": {"+3": null, "+1": null, "-1": 2.67}, "formation_energy_with_fermi_level_in_mid_gap_eV": null, "growth_for_these_energies": {"favours_the_defect": "most", "chemical_potentials_from_elements_at_0_K_eV": {"O": -1.1, "Br": -1.54}, "in_equilibrium_with": ["O₂ gas at 1000 K and 1 bar", "solid Nd₃Bi₅O₁₂ (structure by analogy)", "solid Bi₂O₃ from the Materials Project"]}, "opposite_growth": {"chemical_potentials_from_elements_at_0_K_eV": {"O": -2.46, "Br": -1.26}, "in_equilibrium_with": ["elemental Bi", "solid NdOBr from the Materials Project", "solid BiOBr from the Materials Project"], "adds_to_formation_energy_eV": 1.64}}, "structure": {"cell": {"a": 3.945, "c": 9.344}, "sites": [["Nd", "1a", 0, 0, 0], ["Bi", "2h", 0.5, 0.5, 0.272], ["O", "4i", 0, 0.5, 0.1571], ["Br", "1b", 0, 0, 0.5]], "relaxed_in": "r²SCAN", "starting_structure": "a measured one from the Crystallography Open Database"}, "ground_state": {"method": "r²SCAN", "program": "our DFT code", "energy_above_hull_meV_per_atom": 0, "magnetic_order_without_4f_moments": "none"}, "notes_on_the_results": {"notes": ["Aligned by the mean electrostatic potential, HSE06's valence-band top lies 0.41 eV below r²SCAN's, and its conduction-band bottom 0.12 eV above r²SCAN's, whose gap is 1.61 eV with the supercell's settings. These values leave out spin–orbit coupling, which narrows the ground state's gap by 0.17 eV. The 4f electrons of Nd are held in the core, so any band edge, level or trapping that they would bring is left out. Unless it is said below, a deep level stays put while those edges move, so its depth changes by that edge's shift.", "The formation energies and levels are from single points in our DFT code with r²SCAN, at the same k-point, on the structures that VASP relaxed: the perfect cell's and the defect's at charges of +3, +2, +1, 0 and −1, and also as the trapped hole distorts it. The elements' energies are our DFT code's too, as the chemical potentials are. The structures, the spins, the orbitals that decide which states count and the relaxation that follows a capture are VASP's. So are r²SCAN's own gap and band edges above. Our DFT code holds the 4f electrons of Nd in the core too, with an f projector that was set by agreement with VASP.", "At a charge of −1, it has 4 Bi at 2.19 to 3.66 Å, 4 O at 2.71 to 3.67 Å, 3 Br at 3.36 to 4.05 Å and 1 Nd at 3.94 Å, where Br had 8 Bi at 3.51 Å, 8 O at 3.76 Å, 4 Br at 3.95 Å and 2 Nd at 4.67 Å (of which 1 Nd is now 5.62 Å away, 4 Bi are now 3.78 to 4.61 Å away, 4 O are now 4.22 to 4.95 Å away and 1 Br is now 4.81 Å away), and lies 1.2 Å off the site. At a charge of +1, it has 1 Br at 1.83 Å, 4 Bi at 2.88 to 2.96 Å and 2 O at 3.17 to 3.26 Å, where Br had 8 Bi at 3.51 Å, 8 O at 3.76 Å, 4 Br at 3.95 Å and 2 Nd at 4.67 Å (of which 2 Nd are now 5.14 to 5.22 Å away, 4 Bi are now 5.14 to 5.18 Å away, 6 O are now 4.34 to 5.33 Å away and 3 Br are now 4.48 to 6.17 Å away), and lies 2.3 Å off the site.", "At a charge of +3 it or the atoms near it can rearrange, but the best such structure that was found didn't come out stable: it has 2 Bi at 2.01 to 2.43 Å, 2 Br at 3.15 Å, 4 O at 3.30 to 3.92 Å and 1 Nd at 4.86 Å, where Br had 8 Bi at 3.51 Å, 8 O at 3.76 Å, 4 Br at 3.95 Å and 2 Nd at 4.67 Å (of which 1 Nd is now 5.50 Å away, 6 Bi are now 4.00 to 5.82 Å away, 4 O are now 4.76 to 5.18 Å away and 2 Br are now 5.59 to 5.61 Å away), and lies 2.2 Å off the site, and one O atom has moved 0.8 Å off its site, and two O have formed a bond of 1.55 Å.", "The following capture's numbers are only for information, and aren't settled, since one of its two states is never stable. At a charge of 0 the defect can capture an electron from the conduction-band bottom, which frees 1.46 eV. The atoms then move, and give 0.98 eV to phonons, so the emission peaks at 0.48 eV. Of that relaxation, 0.32 eV is the correction for the cell's size, mostly for the ions' polarisation beyond it. The motion and its forces are only those within the cell. By the forces that set off that motion, the phonons' mean energy is 27 meV, and so the Huang–Rhys factor is 37. That makes the band 0.38 eV wide at half its height in the cold, and 0.55 eV at 300 K. The two states' parabolas cross 0.06 eV up, which is the classical barrier to capture without light. Any error in HSE06's gap passes into these energies. This capture is at the level (0/−1), 0.68 eV above the valence-band top and 1.46 eV below the conduction-band bottom. That isn't among the levels above, since the state at a charge of 0 didn't come out stable. In that state the hole traps itself. 81% of its orbital is on one O, with 7% on one Br nearby. The O's 2 bonds to Bi, of 2.19 Å, lengthen by 1.53 Å. The angle between those two bonds closes from 100° to 64°.", "With the Fermi level at the valence-band top, the formation energy is 1.99 eV at a charge of 0. By these runs that charge is never stable.", "At a charge of +1 it has moved so far that it is really an interstitial beside a vacancy. Only the nearest neighbours are listed, so longer bonds may be left out.", "With two or more holes, this defect may have a lower structure than the search found, since the atoms around it can then bond or move in more ways than were tried. So the values that this is likeliest to change aren't given, and the others are for the structures that were found.", "The remaining notes are on the crystal's structure and ground state.", "The ground state's band edges weren't searched for again with spin–orbit coupling, so its gap with that may be too wide."]}, "run_times": {"this_property": ["Our DFT code, r²SCAN single point, 2 runs (8 atoms): 5 s (64 k-points) and 6 s (256 k-points) on 4 vCPUs (Intel Xeon).", "Our DFT code, HSE06 single point with band energies (8 atoms, 64 k-points, bands at 1 k-point): 20 s on 16 vCPUs (Intel Xeon).", "Our DFT code, r²SCAN single point with band energies (8 atoms, 128 k-points, bands at 4 k-points): 5 s on 4 vCPUs (AMD EPYC).", "Our DFT code, r²SCAN DFPT Γ-point phonons, permittivity and Born charges with their ground state (8 atoms, 100 k-points, 400-point k-mesh for the field's response in a reduced basis, 1,176-point k-mesh for the sum of the electric susceptibility): 61 s on 16 vCPUs (AMD EPYC).", "pydefect, finite-size charge corrections, 24 runs: 2 to 4 s each on 4 vCPUs, summing to 69 s.", "Our DFT code, r²SCAN single point, 7 runs (64 atoms, 1 k-point): from 9 s (charged cell) to 19 s (spin-polarised, charged cell) on 16 vCPUs (Intel Xeon), summing to 84 s.", "Our DFT code, r²SCAN single point with band energies (8 atoms, 128 k-points, bands at 18 k-points): 4 s on 16 vCPUs (Intel Xeon).", "Its runs, timed or not, include those on the perfect crystal, and any on an element, but not those behind its hull of competing phases."]}}